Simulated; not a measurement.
{"material": "amorphous SiO₂/largely crystalline HfO₂ with an oxide layer of 50% In and 50% U", "family": "dipole layers between amorphous silica and largely crystalline hafnia", "design": {"dopant": "U", "codopant": "In", "share": 50}, "added_cations_1e14_per_cm2": {"In": 3.63, "U": 3.63}, "method": "Learned potentials made this structure. NEP89 quenched the two films, and PET-MAD relaxed them, and then, with every mass set to 25 u, melted the middle of the stack at 5000 K, held it at 3200 K for 4.5 ps, cooled it to 1400 K in 9 ps and then to 100 K, and relaxed it. r²SCAN at 500 eV (PAW, Γ point, dipole correction) then relaxed it for up to 12 steps, towards 0.12 eV/Å. Atoms tagged 0 stayed where the potentials put them, and those tagged 2 moved as one body. The undoped stacks' and crystalline oxides' values were calculated beforehand in the DFT code, with the same PAW files. A threshold shift is the vacuum step of a blank, which is the same stack with a layer of HfO₂, less this stack's.", "check_against_measurements": "This method missed its check: for six elements, differences between mean shifts were 0.32 V off, where 0.25 was allowed and predicting no change gives 0.44. That supports a large change's direction, and not its size. The other quantities are unchecked. No measured shift was compared for In. No measured shift was compared for U.", "limits": "There is no silicon channel, gate metal or fixed charge, and the layer was put at the interface by hand. The potentials have no explicit long-range electrostatics. PET-MAD's energies favour large dipoles more than r²SCAN's do, so it probably exaggerates differences between layers. The slab's free faces can set its gap. The melt's height is fixed by an assumed volume for each oxide, which the added thickness mostly repeats.", "note": "This is one small glass. Its step scatters from glass to glass by 0.6 to 1.2 V, depending on the layer, so only the mean of many is a prediction. A state's shares are as the DFT code divides it among the atoms, and another division would give other shares.", "zero_of_the_shifts": "The blank only adds HfO₂ to HfO₂, which should shift nothing, yet its vacuum step lies 0.26 ± 0.05 V from that of the stack with no layer, for an unknown cause. So the zero of these shifts is unsure by about that much, and those from the blank were mostly more negative than the measured ones. This layer's mean shift is negative from the blank and positive from the stack with no layer, so the calculation doesn't show which way it moves a threshold.", "threshold_shift_of_all_cells_V": {"mean": -0.14, "standard_error": 0.062, "cells": 125, "mean_from_the_stack_with_no_layer": 0.115}, "r2SCAN": {"vacuum_step_hafnia_less_silica_eV": -2.224, "slab_gap_eV": 1.241, "highest_filled_state_shares": {"O": 0.95, "Si": 0.04, "Hf": 0.0, "U": 0.01, "In": 0.0}, "lowest_empty_state_shares": {"O": 0.12, "Si": 0.0, "Hf": 0.01, "U": 0.86, "In": 0.0}, "threshold_shift_V": 0.958, "largest_force_left_eV_per_angstrom": 0.095, "dopants": {"In": {"effective_coordination_number": 4.62, "oxygen_bond_angstrom": 2.138, "share_of_its_oxygens_on_Si": 0.44, "share_of_its_oxygens_on_Hf": 0.62}, "U": {"effective_coordination_number": 5.01, "oxygen_bond_angstrom": 2.061, "share_of_its_oxygens_on_Si": 0.16, "share_of_its_oxygens_on_Hf": 0.84}}, "Si_O_Si_bridges": 41, "oxygens_on_one_Si": 15, "O_O_bonds": 0}, "structure_from_the_learned_potentials": {"cell_angstrom": [10.5, 10.5, 30.0], "elements": "O O Si O O O O O O Si Si O Si Si Si O O O Si O O O Si O O O Si Si O O Si O O O Si O Si O O Si O O O O O Si O Si O Si Si O O Si Si Si O O O O O Si O O O O Si Si O O O O Hf O O Hf Hf O O Hf O O O Hf O O O O O O O O O Hf O O O Hf Hf O O Hf O Hf O O Hf O Hf O Hf O O O Hf O Hf Hf O O O O O Hf Hf O Hf Hf Hf Hf O O O O O O Hf O O O O Hf O O O O O O O U In U In U O O O O In O O O O O O O In O U O", "tags": "01111011100000101111101111100001011011100010001001100011011011101101010121122121111122211211222211222111122221212111122222112112111111221122222211111111111111111111111111", "positions_angstrom": [[4.499, 5.243, 8.138], [2.148, 2.78, 9.681], [6.428, 5.231, 11.829], [6.086, 0.869, 13.235], [2.645, 8.131, 11.965], [5.368, 9.921, 7.967], [6.059, 6.427, 12.883], [8.256, 1.153, 11.915], [9.922, 8.525, 12.172], [0.792, 3.009, 8.788], [7.914, 2.068, 6.514], [8.447, 5.785, 8.647], [2.76, 0.124, 5.773], [0.438, 2.083, 6.003], [7.776, 6.771, 9.754], [2.792, 8.955, 5.36], [8.253, 9.76, 13.856], [8.726, 8.097, 9.903], [10.006, 8.914, 10.593], [9.827, 7.345, 17.768], [2.756, 1.868, 14.941], [0.823, 3.657, 5.619], [2.547, 8.151, 10.367], [6.012, 1.098, 9.946], [6.174, 7.043, 9.362], [9.581, 3.07, 12.032], [2.198, 2.704, 11.294], [3.788, 9.513, 8.161], [1.086, 4.467, 8.069], [6.609, 2.054, 5.508], [2.963, 7.455, 6.191], [3.423, 6.821, 9.95], [4.731, 3.863, 5.883], [6.534, 3.778, 12.536], [4.803, 6.094, 9.51], [4.02, 1.155, 5.355], [0.146, 4.003, 12.734], [0.935, 8.283, 10.013], [3.093, 7.789, 19.69], [8.201, 5.135, 7.19], [9.337, 1.757, 5.76], [6.716, 5.608, 6.621], [9.957, 0.033, 10.466], [8.079, 3.522, 7.218], [2.84, 0.066, 7.392], [6.01, 0.874, 8.383], [7.737, 5.851, 11.096], [5.057, 2.26, 6.041], [9.622, 5.495, 6.42], [9.798, 1.626, 11.142], [6.377, 8.382, 16.362], [3.342, 8.028, 7.668], [1.396, 0.926, 5.313], [5.08, 5.308, 6.608], [9.61, 8.876, 13.714], [10.274, 6.271, 14.435], [7.493, 1.018, 7.704], [2.48, 3.501, 17.361], [3.618, 2.347, 11.926], [1.676, 6.366, 6.208], [5.238, 5.047, 10.699], [5.497, 6.426, 14.381], [10.047, 2.538, 9.733], [4.261, 6.503, 5.81], [3.348, 9.43, 9.729], [9.875, 5.352, 13.169], [0.707, 5.04, 6.557], [7.821, 0.805, 13.466], [0.707, 1.94, 7.585], [1.073, 1.548, 11.806], [5.08, 1.998, 7.654], [4.114, 7.244, 14.566], [9.147, 4.694, 23.148], [6.544, 6.98, 15.524], [8.149, 3.872, 16.322], [3.895, 2.107, 24.253], [7.395, 2.108, 24.255], [3.322, 10.281, 16.454], [5.644, 6.056, 24.628], [2.484, 8.21, 13.845], [0.428, 9.216, 19.206], [9.437, 2.264, 20.481], [3.988, 2.662, 19.106], [4.922, 8.813, 19.301], [0.391, 8.83, 22.872], [9.148, 3.251, 24.677], [3.895, 8.829, 22.869], [10.264, 5.437, 15.836], [3.058, 10.168, 13.754], [3.899, 6.108, 22.67], [2.272, 4.837, 21.074], [5.561, 7.395, 20.575], [7.389, 8.828, 22.87], [9.14, 9.942, 23.155], [7.393, 6.109, 22.67], [9.141, 0.808, 24.628], [0.328, 1.798, 16.182], [0.358, 4.091, 20.205], [5.643, 9.946, 23.158], [7.4, 3.579, 22.862], [2.144, 3.249, 24.671], [0.437, 0.604, 20.255], [9.143, 10.221, 20.978], [4.682, 0.365, 14.663], [2.164, 10.388, 21.082], [0.396, 6.11, 22.668], [5.648, 4.696, 23.146], [5.644, 0.811, 24.634], [0.392, 7.353, 24.258], [5.829, 2.084, 20.712], [3.894, 7.354, 24.258], [2.452, 6.822, 17.069], [9.139, 8.497, 24.682], [1.592, 2.376, 20.586], [0.88, 3.754, 16.184], [4.09, 0.138, 19.284], [8.926, 8.946, 18.683], [0.394, 2.106, 24.252], [2.143, 6.054, 24.624], [3.898, 3.578, 22.86], [2.143, 0.807, 24.625], [0.391, 0.859, 22.669], [7.693, 8.882, 17.107], [7.397, 6.18, 20.596], [7.39, 7.353, 24.259], [5.263, 8.082, 17.538], [1.266, 7.478, 18.555], [2.143, 9.941, 23.153], [5.756, 3.721, 19.143], [3.798, 6.1, 20.589], [0.833, 5.816, 19.334], [10.242, 3.777, 18.116], [7.781, 1.701, 14.879], [5.596, 4.838, 20.966], [3.901, 0.859, 22.671], [2.143, 8.497, 24.681], [3.445, 1.477, 20.682], [6.645, 10.01, 19.796], [7.391, 0.859, 22.671], [0.396, 3.579, 22.858], [5.64, 8.5, 24.687], [2.147, 4.693, 23.146], [9.144, 6.056, 24.626], [5.646, 3.253, 24.673], [7.249, 5.239, 18.831], [8.316, 7.743, 20.067], [2.532, 4.827, 15.348], [5.78, 9.456, 15.33], [1.528, 4.112, 11.861], [7.673, 1.2, 20.295], [5.638, 2.171, 11.557], [1.182, 1.117, 14.184], [6.461, 3.315, 15.277], [3.293, 1.422, 17.438], [5.039, 1.747, 16.087], [0.607, 9.368, 14.302], [9.108, 0.544, 18.519], [1.71, 1.021, 18.493], [8.866, 2.044, 17.061], [1.259, 6.764, 14.183], [7.198, 2.382, 18.565], [4.258, 5.388, 18.786], [9.254, 7.516, 14.529], [9.938, 0.99, 13.712], [9.114, 4.903, 20.996], [5.304, 4.009, 17.123], [8.908, 5.434, 17.521], [5.2, 4.89, 14.803], [3.738, 5.281, 16.753], [0.649, 3.337, 14.161]]}, "structure_after_r2SCAN": {"cell_angstrom": [10.5, 10.5, 30.0], "elements": "O O Si O O O O O O Si Si O Si Si Si O O O Si O O O Si O O O Si Si O O Si O O O Si O Si O O Si O O O O O Si O Si O Si Si O O Si Si Si O O O O O Si O O O O Si Si O O O O Hf O O Hf Hf O O Hf O O O Hf O O O O O O O O O Hf O O O Hf Hf O O Hf O Hf O O Hf O Hf O Hf O O O Hf O Hf Hf O O O O O Hf Hf O Hf Hf Hf Hf O O O O O O Hf O O O O Hf O O O O O O O U In U In U O O O O In O O O O O O O In O U O", "tags": "01111011100000101111101111100001011011100010001001100011011011101101010121122121111122211211222211222111122221212111122222112112111111221122222211111111111111111111111111", "positions_angstrom": [[4.499, 5.243, 8.138], [2.154, 2.756, 9.671], [6.442, 5.264, 11.843], [6.126, 0.929, 13.223], [2.7, 8.189, 11.971], [5.368, 9.921, 7.967], [6.073, 6.499, 12.851], [8.292, 1.197, 11.916], [9.99, 8.556, 12.208], [0.792, 3.009, 8.788], [7.914, 2.068, 6.514], [8.447, 5.785, 8.647], [2.76, 0.124, 5.773], [0.438, 2.083, 6.003], [7.803, 6.765, 9.767], [2.792, 8.955, 5.36], [8.305, 9.818, 13.865], [8.757, 8.087, 9.956], [10.042, 8.923, 10.617], [10.019, 7.443, 17.742], [2.808, 1.938, 15.024], [0.823, 3.657, 5.619], [2.578, 8.157, 10.367], [6.023, 1.096, 9.954], [6.196, 7.031, 9.389], [9.639, 3.091, 12.07], [2.239, 2.727, 11.28], [3.788, 9.513, 8.161], [1.086, 4.467, 8.069], [6.609, 2.054, 5.508], [2.963, 7.455, 6.191], [3.46, 6.826, 9.976], [4.731, 3.863, 5.883], [6.529, 3.832, 12.621], [4.827, 6.084, 9.512], [4.02, 1.155, 5.355], [0.22, 4.037, 12.725], [0.963, 8.281, 10.04], [3.293, 7.885, 19.707], [8.201, 5.135, 7.19], [9.337, 1.757, 5.76], [6.716, 5.608, 6.621], [10.001, 0.045, 10.516], [8.079, 3.522, 7.218], [2.84, 0.066, 7.392], [6.01, 0.874, 8.383], [7.765, 5.831, 11.106], [5.057, 2.26, 6.041], [9.622, 5.495, 6.42], [9.831, 1.651, 11.157], [6.502, 8.52, 16.344], [3.342, 8.028, 7.668], [1.396, 0.926, 5.313], [5.08, 5.308, 6.608], [9.65, 8.913, 13.737], [10.354, 6.31, 14.419], [7.493, 1.018, 7.704], [2.63, 3.607, 17.39], [3.662, 2.38, 11.919], [1.676, 6.366, 6.208], [5.267, 5.027, 10.708], [5.57, 6.572, 14.364], [10.054, 2.55, 9.75], [4.261, 6.503, 5.81], [3.361, 9.44, 9.731], [9.957, 5.393, 13.155], [0.707, 5.04, 6.557], [7.849, 0.851, 13.456], [0.707, 1.94, 7.585], [1.123, 1.578, 11.846], [5.08, 1.998, 7.654], [4.189, 7.383, 14.565], [9.365, 4.791, 23.167], [6.643, 7.145, 15.466], [8.226, 3.971, 16.33], [4.114, 2.204, 24.273], [7.614, 2.205, 24.275], [3.43, 10.381, 16.491], [5.863, 6.154, 24.648], [2.534, 8.267, 13.837], [0.599, 9.338, 19.193], [9.653, 2.356, 20.475], [4.189, 2.756, 19.125], [5.109, 8.907, 19.324], [0.61, 8.928, 22.891], [9.366, 3.349, 24.697], [4.113, 8.927, 22.888], [10.387, 5.463, 15.815], [3.067, 10.256, 13.776], [4.118, 6.205, 22.689], [2.493, 4.929, 21.089], [5.769, 7.497, 20.585], [7.608, 8.926, 22.89], [9.358, 10.04, 23.174], [7.612, 6.207, 22.689], [9.359, 0.905, 24.647], [0.388, 1.87, 16.186], [0.56, 4.205, 20.213], [5.861, 10.044, 23.178], [7.618, 3.677, 22.881], [2.363, 3.347, 24.691], [0.656, 0.701, 20.265], [9.35, 10.329, 20.982], [4.723, 0.465, 14.65], [2.381, 10.491, 21.087], [0.614, 6.208, 22.688], [5.866, 4.793, 23.166], [5.862, 0.908, 24.654], [0.61, 7.45, 24.278], [6.038, 2.179, 20.736], [4.112, 7.451, 24.277], [2.611, 6.904, 17.091], [9.358, 8.595, 24.702], [1.799, 2.478, 20.597], [1.021, 3.801, 16.185], [4.299, 0.249, 19.295], [9.094, 9.04, 18.641], [0.612, 2.204, 24.271], [2.362, 6.152, 24.644], [4.116, 3.676, 22.879], [2.362, 0.905, 24.644], [0.61, 0.956, 22.688], [7.843, 8.996, 17.069], [7.609, 6.286, 20.614], [7.608, 7.451, 24.278], [5.431, 8.197, 17.554], [1.438, 7.593, 18.576], [2.362, 10.039, 23.172], [5.94, 3.853, 19.138], [4.003, 6.203, 20.61], [1.013, 5.963, 19.404], [10.42, 3.908, 18.125], [7.846, 1.777, 14.846], [5.801, 4.934, 20.977], [4.12, 0.956, 22.69], [2.362, 8.594, 24.7], [3.643, 1.588, 20.718], [6.853, 10.099, 19.829], [7.609, 0.957, 22.691], [0.614, 3.677, 22.877], [5.859, 8.598, 24.706], [2.366, 4.791, 23.166], [9.362, 6.154, 24.646], [5.864, 3.351, 24.692], [7.419, 5.361, 18.838], [8.524, 7.836, 20.046], [2.664, 4.925, 15.373], [5.863, 9.61, 15.353], [1.574, 4.145, 11.819], [7.875, 1.305, 20.319], [5.681, 2.234, 11.525], [1.245, 1.142, 14.188], [6.597, 3.449, 15.165], [3.513, 1.525, 17.469], [5.154, 1.829, 16.066], [0.63, 9.429, 14.362], [9.232, 0.638, 18.504], [1.916, 1.117, 18.503], [8.937, 2.129, 17.029], [1.334, 6.817, 14.175], [7.405, 2.516, 18.612], [4.447, 5.477, 18.799], [9.318, 7.541, 14.542], [9.999, 1.062, 13.743], [9.314, 5.001, 21.008], [5.439, 4.052, 17.118], [9.064, 5.523, 17.511], [5.296, 5.047, 14.861], [3.886, 5.355, 16.763], [0.775, 3.399, 14.152]]}, "run_times": ["melt and quench of 2 cells with the learned potential PET-MAD, 64 runs (170 atoms): 2,720 to 5,560 s each on 4 vCPUs (AMD EPYC, Intel Xeon).", "r²SCAN relaxation, 128 runs (170 atoms): 458 to 3,159 s each on 16 vCPUs (AMD EPYC, Intel Xeon).", "HSE06 single point, 4 runs (170 atoms): 828 to 1,350 s each on 16 vCPUs (AMD EPYC, Intel Xeon)."]}